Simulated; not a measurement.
{"formula": "CuAlCl4", "space_group": "P-42c", "property": "Seebeck coefficient against doping and temperature", "of": {"carriers": "holes"}, "method": {"name": "Boltzmann equation at a constant relaxation time, on HSE06's bands with spin–orbit coupling", "program": "The DFT code and BoltzTraP2 26.3.1", "known_error": "In our only tests with gaps over 1 eV in r²SCAN, on three oxides and TiCoSb, whose gaps reach 2.2 eV, it fell short of all 14 measured coefficients, typically by a third. Our tests had bands that were fitted to HSE06's levels at fewer k-points. Our checks add no k-points between the lines that a note describes, so a value can occasionally be off by several times what they show, above all where many bands cross near an edge, as in a supercell."}, "notes": ["Each mass is that of one parabolic band with as many holes and the same conductivity or Seebeck coefficient.", "The values without an axis are for grains of all orientations side by side.", "While one sign of carrier conducts, the coefficient depends on how the relaxation time changes with energy, and not on its length. The second set of values has scattering in proportion to the density of states, which in doped crystals missed measurements by more, nearly always falling short, and sometimes had the wrong sign.", "Doping only moves the Fermi level in the static crystal's bands, which is crude at 10²¹ per cm³. Phonon drag and polarons are left out, and whether the crystal can be so doped or so heated isn't calculated.", "The remaining notes are on the crystal's structure and ground state.", "r²SCAN puts Cu's and Ag's filled d levels too high, so such a compound's gap is typically 1 to 2 eV too narrow, and can close."], "caution": "Some of these results are doubtful; see the notes after them.", "structure": {"cell": {"a": 5.432, "c": 10.016}, "sites": [["Cu", "2e", 0, 0, 0], ["Al", "2b", 0.5, 0, 0.25], ["Cl", "8n", 0.2329, 0.2711, 0.6278]], "relaxed_in": "r²SCAN", "starting_structure": "a calculated one from the Materials Project"}, "values": {"net_doping_per_cm3": [1e+18, 1e+19, 1e+20, 1e+21], "seebeck_coefficient_microvolt_per_K": {"300 K": [665, 467, 274, 113], "600 K": [791, 592, 395, 208], "900 K": [848, 649, 451, 257]}, "seebeck_coefficient_with_scattering_by_density_of_states_microvolt_per_K": {"300 K": [590, 392, 197, 21], "600 K": [709, 511, 313, 121], "900 K": [773, 575, 377, 182]}, "seebeck_coefficient_by_axis_microvolt_per_K": {"a": {"300 K": [685, 488, 295, 130], "600 K": [802, 604, 407, 217], "900 K": [854, 655, 457, 262]}, "c": {"300 K": [641, 443, 249, 85], "600 K": [773, 574, 377, 192], "900 K": [837, 639, 441, 248]}}, "conductivity_over_relaxation_time_1e18_per_ohm_m_s": {"300 K": [0.004, 0.04, 0.37, 2.3], "600 K": [0.0015, 0.015, 0.15, 1.3], "900 K": [0.00093, 0.0092, 0.092, 0.84]}, "conductivity_over_relaxation_time_by_axis_1e18_per_ohm_m_s": {"a": {"300 K": [0.0032, 0.032, 0.3, 2.1], "600 K": [0.0014, 0.014, 0.14, 1.2], "900 K": [0.00088, 0.0088, 0.087, 0.81]}, "c": {"300 K": [0.0056, 0.056, 0.51, 2.7], "600 K": [0.0018, 0.018, 0.17, 1.4], "900 K": [0.001, 0.01, 0.1, 0.91]}}, "fermi_level_below_the_valence_band_top_eV": {"300 K": [-0.14, -0.08, -0.02, 0.05], "600 K": [-0.38, -0.26, -0.14, -0.01], "900 K": [-0.63, -0.45, -0.27, -0.09]}, "conductivity_mass_in_electron_masses": {"300 K": [7.0, 7.1, 7.6, 12], "600 K": [19, 19, 19, 22], "900 K": [30, 30, 31, 33]}, "seebeck_mass_in_electron_masses": {"300 K": [3.8, 3.8, 3.8, 4.2], "600 K": [5.0, 5.0, 5.0, 5.1], "900 K": [5.2, 5.2, 5.2, 5.2]}, "highest_power_factor_over_relaxation_time_1e10_W_per_m_K2_s": {"300 K": 3.5, "600 K": 5.4, "900 K": 5.6}, "doping_at_that_power_factor_per_cm3": {"300 K": 4e+20, "600 K": 1e+21, "900 K": 1e+21}, "seebeck_coefficient_at_that_power_factor_microvolt_per_K": {"300 K": 175, "600 K": 208, "900 K": 257}, "gap_of_these_bands_eV": 4.46}, "ground_state": {"method": "r²SCAN", "program": "dft", "energy_above_hull_meV_per_atom": 0, "magnetic_order": "none"}, "notes_on_the_results": {"notes": ["The holes are so heavy that they may hop rather than move in bands, which the calculation assumes.", "HSE06's levels were calculated at every k-point. A rough fit to them, from r²SCAN's bands, served only to choose the first of those k-points.", "The bands have a gap of 4.46 eV, against a gap of 3.03 eV in r²SCAN with spin–orbit coupling.", "Within 0.3 eV of their top, the valence bands have maxima at M (one valley), at Γ (one valley, in one spin–orbit branch, 0.11 eV lower), at A (one valley, 0.12 eV lower), at M (one valley, 0.17 eV lower) and further off at other points. Valleys with a barrier of under 15 meV between them count as one. Where the coupling parts the spins, a valley that is named for a point may lie beside it. Where two bands cross, the interpolation can make the crossing look like a valley.", "The sums count the calculated bands' states within 1.2 eV of the band edges, with BoltzTraP2's limit on the Fermi function's argument (fd._FD_XMAX) set to 60. For the second set, our script finds the mean squared velocity at each energy in bins of 0.005 meV, on up to eight randomly shifted k-meshes.", "BoltzTraP2 interpolated the bands from 279 k-points that symmetry leaves distinct, and misses further points near the edges by about 1 meV. The crystal's lattice planes lie up to 10.0 Å apart, so each k-point near a band edge was put on a line of 16 across the zone, at right angles to those planes. As a check, the sums were repeated with lines of half as many, and with a Fourier series that is smoother from one line to the next, each time with other random shifts. That changes the given tables of Seebeck coefficients and conductivities by 2% or less, with a coefficient's size taken as at least 86 μV/K and at most 500.", "The highest power factor is sought among the dopings of 10¹⁷ to 10²¹ per cm³ that give the coefficient the carriers' own sign, and leave the Fermi level within 0.5 eV of the gap. At 600 and 900 K it is still rising at one of those limits."]}, "run_times": {"this_property": ["r²SCAN+SOC single point with band energies, 4 runs (12 atoms, 36 k-points): from 9 s (bands at 6 k-points) to 28 s (bands at 59 k-points) on 16 vCPUs (AMD EPYC), summing to 65 s.", "r²SCAN+SOC single point with band energies (12 atoms, 36 k-points, bands at 3 k-points): 21 s on 4 vCPUs (AMD EPYC).", "Gaussian-process model of a hybrid's correction to the bands, 3 runs: 1 to 2 s each on 4 vCPUs (AMD EPYC), summing to 5 s.", "HSE06+SOC single point with band energies, 2 runs (12 atoms, 18 k-points, light settings): 2.0 min (bands at 12 k-points) and 2.5 min (bands at 18 k-points) on 16 vCPUs (AMD EPYC).", "HSE06+SOC single point with band energies, 3 runs (12 atoms, 18 k-points, light settings): from 31 min to 44 min (both of those: bands at 108 k-points) on 16 vCPUs (Intel Xeon), summing to 1.9 h.", "BoltzTraP2, band interpolation and Boltzmann transport, 3 runs (12 atoms, 24 bands): from 29 s (279 irreducible k-points) to 35 s (151 irreducible k-points) on 4 vCPUs (AMD EPYC), summing to 95 s.", "BoltzTraP2, band interpolation and search for valleys (12 atoms, 24 bands, 63 irreducible k-points): 3 s on 4 vCPUs (AMD EPYC).", "Together these used 31 vCPU-hours."]}}